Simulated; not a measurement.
{"formula": "Mg2CdTe3", "space_group": "Cc", "property": "piezoelectric response", "method": {"name": "r²SCAN+rVV10, from the Berry phases and stresses of strained cells, the Born charges and the vibrations at Γ, at 0 K, with the response to a field in r²SCAN", "program": "dft", "known_error": "In our tests of r²SCAN on three crystals like wurtzite, d₃₃ was 2 to 20% from the measured one, and a soft crystal's coefficients, or those whose electrons' and atoms' parts largely cancel, can be much further off."}, "notes": ["The coefficients are the independent ones of one domain, in Voigt's notation, with x along a and y in the plane of a and b. e is for a held strain, and d for a free crystal.", "The values leave out spin–orbit coupling.", "The remaining notes are on the crystal's structure and ground state.", "The gap in r²SCAN+rVV10 is typically 20 to 30% too narrow, by our tests.", "With spin–orbit coupling a gap in r²SCAN+rVV10 is usually too narrow, so it needn't be nearer the real one than the gap without."], "caution": "Some of these results are doubtful; see the notes after them.", "values": {"largest_longitudinal_e_C_per_m2": 0.15, "largest_longitudinal_d_pC_per_N": 4.1, "largest_shear_d_pC_per_N": 7.1, "size_of_hydrostatic_d_pC_per_N": 0.0, "largest_longitudinal_g_mV_m_per_N": 56.6, "largest_thickness_coupling_k2_percent": 0.5, "largest_shear_thickness_coupling_k2_percent": 1.3, "largest_clamped_film_e31f_C_per_m2": 0.14, "largest_harvesting_figure_GPa": 0.3, "e_C_per_m2": {"e11": 0.11, "e12": -0.11, "e13": 0.0, "e15": 0.08, "e24": 0.08, "e26": -0.1, "e31": 0.08, "e32": 0.07, "e33": -0.15, "e35": 0.0}, "d_pC_per_N": {"d11": 2.9, "d12": -2.8, "d13": -0.1, "d15": 4.1, "d24": 4.6, "d26": -5.4, "d31": 2.0, "d32": 2.0, "d33": -4.0, "d35": 0.2}, "elastic_constants_GPa": {"C11": 61.0, "C12": 30.9, "C13": 27.4, "C22": 61.1, "C23": 27.4, "C33": 65.0, "C44": 11.4, "C55": 11.5, "C66": 15.1, "C15": 5.1, "C25": -5.2, "C35": -0.1, "C46": -5.2}}, "structure": {"cell": {"a": 7.917, "b": 13.711, "c": 7.922, "beta": 109.49}, "sites": [["Mg", "4a", 0, 0.0831, 0], ["Mg", "4a", 0.0019, 0.2495, 0.5001], ["Cd", "4a", 0.0016, 0.416, 1.0005], ["Te", "4a", 0.3733, 0.0853, 0.1219], ["Te", "4a", 0.375, 0.2524, 0.6272], ["Te", "4a", 0.3807, 0.4166, 0.1271]], "relaxed_in": "r²SCAN+rVV10", "starting_structure": "a calculated one from the Alexandria database"}, "ground_state": {"method": "r²SCAN+rVV10", "program": "dft", "energy_above_hull_meV_per_atom": 2, "magnetic_order": "none"}, "notes_on_the_results": {"notes": ["The longitudinal e is largest in size along (x, y, z) = (0.94, 0.00, 0.33), at +0.15 C/m². Of that, −0.55 comes from the electrons with the atoms held, and +0.70 from the atoms' shifts.", "A plate's most nearly longitudinal thickness vibration has a coupling k² of up to 0.5%, with the plate's normal along (x, y, z) = (0.94, 0.00, 0.33). Along it, the static permittivity with the cell held is 8.1, and the stiffness against stretching is 65 GPa. A shear thickness vibration's k² is up to 1.3%, with the normal along (x, y, z) = (0.58, 0.00, 0.82).", "In a film that its substrate holds in the plane, the transverse coefficient e₃₁,f, which is the charge on its faces for a stretch in the plane, is up to 0.14 C/m² in size, with the film's normal along (x, y, z) = (−0.46, 0.82, 0.35). The harvesting figure e₃₁,f²/ε is up to 0.3 GPa, with the normal along (x, y, z) = (−0.46, 0.82, 0.34), where the film's relative permittivity is 8.2.", "In size, the largest longitudinal d is 4.1 pC/N, along (x, y, z) = (0.94, 0.00, 0.33). The largest voltage coefficient g of a plate with electrodes on its faces, which is d over the free crystal's permittivity, both along its normal, is 56.6 mV m/N, along (x, y, z) = (0.94, 0.00, 0.33). The largest shear coefficient of any cut is 7.1 pC/N in size, with the field along b, and the shear in a plane that contains the field. The hydrostatic coefficient, which is the polarisation that an equal pressure on all sides gives, is 0.0 pC/N in size.", "The electrons' and the atoms' parts largely cancel, so e and the figures that follow from it are rough."]}, "run_times": {"this_property": ["r²SCAN+rVV10 finite-difference Γ-point phonons with their ground state (12 atoms, 36 k-points): 13 min on 16 vCPUs (AMD EPYC).", "r²SCAN DFPT permittivity and Born charges with their ground state (12 atoms, 36 k-points, 360-point k-mesh for the field's response in a reduced basis): 6.5 min on 16 vCPUs (AMD EPYC).", "r²SCAN+rVV10 single point with Berry-phase polarisation, 5 runs (12 atoms, 4×4×4 k-mesh): 1.9 to 2.1 min each on 4 vCPUs (Intel Xeon), summing to 10 min.", "r²SCAN+rVV10 single point with Berry-phase polarisation, 4 runs (12 atoms, 4×4×4 k-mesh): 42 to 69 s each on 16 vCPUs, summing to 3.6 min.", "Together these used 6.9 vCPU-hours."]}}